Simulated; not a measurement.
{"formula": "Ba3TiSn2O9", "space_group": "P-3m1", "property": "Seebeck coefficient against doping and temperature", "of": {"carriers": "electrons"}, "method": {"name": "Boltzmann equation at a constant relaxation time, on HSE06's bands with spin–orbit coupling", "program": "The DFT code and BoltzTraP2 26.3.1", "known_error": "In our only tests with gaps over 1 eV in r²SCAN, on three oxides and TiCoSb, whose gaps reach 2.2 eV, it fell short of all 14 measured coefficients, typically by a third. Our tests had bands that were fitted to HSE06's levels at fewer k-points."}, "notes": ["Each mass is that of one parabolic band with as many electrons and the same conductivity or Seebeck coefficient.", "The values without an axis are for grains of all orientations side by side.", "While one sign of carrier conducts, the coefficient depends on how the relaxation time changes with energy, and not on its length. The second set of values has scattering in proportion to the density of states, which in doped crystals missed measurements by more, nearly always falling short, and sometimes had the wrong sign.", "Doping only moves the Fermi level in the static crystal's bands, which is crude at 10²¹ per cm³. Phonon drag and polarons are left out, and whether the crystal can be so doped or so heated isn't calculated.", "The remaining notes are on the crystal's structure and ground state.", "In a wide-gap oxide of Ti, V, Nb, Ta, Mo or W, the gap in r²SCAN is typically 0 to 15% below the measured edge of absorption, by our tests."], "structure": {"cell": {"a": 5.777, "c": 7.077}, "sites": [["Ba", "1a", 0, 0, 0], ["Ba", "2d", "1/3", "2/3", 0.3347], ["Ti", "1b", 0, 0, 0.5], ["Sn", "2d", "1/3", "2/3", 0.829], ["O", "3e", 0.5, 0, 0], ["O", "6i", 0.1626, 0.8374, 0.6613]], "relaxed_in": "r²SCAN", "starting_structure": "a calculated one from the Alexandria database"}, "values": {"net_doping_per_cm3": [1e+18, 1e+19, 1e+20, 1e+21], "seebeck_coefficient_microvolt_per_K": {"300 K": [-368, -182, -51, -56], "600 K": [-464, -271, -114, -88], "900 K": [-568, -373, -203, -125]}, "seebeck_coefficient_with_scattering_by_density_of_states_microvolt_per_K": {"300 K": [-320, -137, -17, 105], "600 K": [-407, -213, -50, 68], "900 K": [-489, -293, -114, 23]}, "seebeck_coefficient_by_axis_microvolt_per_K": {"a": {"300 K": [-368, -182, -52, -65], "600 K": [-465, -272, -116, -96], "900 K": [-572, -377, -208, -132]}, "c": {"300 K": [-368, -181, -50, -29], "600 K": [-462, -268, -107, -64], "900 K": [-558, -363, -190, -105]}}, "conductivity_over_relaxation_time_1e18_per_ohm_m_s": {"300 K": [0.071, 0.69, 5.7, 15], "600 K": [0.06, 0.59, 4.5, 13], "900 K": [0.034, 0.33, 2.6, 11]}, "conductivity_over_relaxation_time_by_axis_1e18_per_ohm_m_s": {"a": {"300 K": [0.076, 0.74, 6.1, 17], "600 K": [0.064, 0.63, 4.8, 15], "900 K": [0.037, 0.36, 2.9, 13]}, "c": {"300 K": [0.061, 0.6, 4.9, 11], "600 K": [0.051, 0.5, 3.8, 9.8], "900 K": [0.028, 0.28, 2.2, 8.2]}}, "fermi_level_above_the_conduction_band_bottom_eV": {"300 K": [-0.04, 0.03, 0.18, 0.4], "600 K": [-0.15, -0.03, 0.14, 0.34], "900 K": [-0.32, -0.14, 0.05, 0.27]}, "conductivity_mass_in_electron_masses": {"300 K": [0.4, 0.41, 0.49, 1.9], "600 K": [0.47, 0.48, 0.63, 2.1], "900 K": [0.83, 0.85, 1.1, 2.5]}, "seebeck_mass_in_electron_masses": {"300 K": [0.38, 0.38, 0.37, 1.9], "600 K": [0.4, 0.4, 0.45, 1.5], "900 K": [0.59, 0.6, 0.71, 1.6]}, "highest_power_factor_over_relaxation_time_1e10_W_per_m_K2_s": {"300 K": 4.6, "600 K": 10, "900 K": 17}, "doping_at_that_power_factor_per_cm3": {"300 K": 1e+21, "600 K": 1e+21, "900 K": 1e+21}, "seebeck_coefficient_at_that_power_factor_microvolt_per_K": {"300 K": -56, "600 K": -88, "900 K": -125}, "with_a_coefficient_of_at_least_100_microvolt_per_K": {"highest_power_factor_over_relaxation_time_1e10_W_per_m_K2_s": {"300 K": 2.4, "600 K": 6.0}, "doping_at_that_power_factor_per_cm3": {"300 K": 2e+19, "600 K": 5e+19}, "seebeck_coefficient_at_that_power_factor_microvolt_per_K": {"300 K": -141, "600 K": -147}}, "gap_of_these_bands_eV": 4.32}, "ground_state": {"method": "r²SCAN", "program": "dft", "energy_above_hull_meV_per_atom": 0, "magnetic_order": "none"}, "notes_on_the_results": {"notes": ["HSE06's levels were calculated at every k-point. A rough fit to them, from r²SCAN's bands, served only to choose the first of those k-points.", "The bands have a gap of 4.32 eV, against a gap of 3.30 eV in r²SCAN with spin–orbit coupling.", "Within 0.3 eV of their bottom, the conduction bands have minima at Γ (one valley).", "The sums count the calculated bands' states within 1.2 eV of the band edges, with BoltzTraP2's limit on the Fermi function's argument (fd._FD_XMAX) set to 60. For the second set, our script finds the mean squared velocity at each energy in bins of 0.005 meV, on up to eight randomly shifted k-meshes.", "BoltzTraP2 interpolated the bands from 173 k-points that symmetry leaves distinct, and misses further points near the edges by about 3 meV. As a check, the sums were repeated with those further points in the interpolation, with other random shifts. That changes the given tables of Seebeck coefficients and conductivities by 1% or less, with a coefficient's size taken as at least 86 μV/K and at most 500.", "The highest power factor is sought among the dopings of 10¹⁷ to 10²¹ per cm³ that give the coefficient the carriers' own sign, and leave the Fermi level within 0.5 eV of the gap. At 300, 600 and 900 K it is still rising at one of those limits. At 300 and 600 K its coefficient is under 100 μV/K in size, so the carriers' own conduction of heat would leave a poor thermoelectric."]}, "run_times": {"this_property": ["r²SCAN+SOC single point with band energies, 7 runs (15 atoms, 4×4×4 k-mesh): from 7 s (bands at 6 k-points) to 56 s (bands at 75 k-points) on 16 vCPUs, summing to 3.5 min.", "Gaussian-process model of a hybrid's correction to the bands, 4 runs: 1 to 2 s each on 4 vCPUs (AMD EPYC), summing to 7 s.", "HSE06+SOC single point with band energies, 3 runs (15 atoms, 18 k-points, light settings): from 87 s (bands at 12 k-points) to 3.8 min (bands at 18 k-points) on 16 vCPUs, summing to 7.9 min.", "HSE06+SOC single point with band energies, 3 runs (15 atoms, 18 k-points, light settings): from 69 s (bands at 2 k-points) to 11 min (bands at 111 k-points) on 16 vCPUs (Intel Xeon), summing to 22 min.", "BoltzTraP2, band interpolation and Boltzmann transport, 2 runs (15 atoms, 16 bands): 48 s (213 irreducible k-points) and 58 s (173 irreducible k-points) on 4 vCPUs (Intel Xeon).", "BoltzTraP2, band interpolation and search for valleys (15 atoms, 16 bands, 173 irreducible k-points): 5 s on 4 vCPUs (Intel Xeon).", "Together these used 9.0 vCPU-hours."]}}